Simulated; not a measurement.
{"formula": "BaPtSi", "space_group": "P2_13", "property": "electron–phonon coupling and superconductivity", "method": {"name": "Harmonic phonons and their coupling to the electrons by linear response in r²SCAN, without spin–orbit coupling, and then the isotropic Eliashberg equations, with an assumed μ* of 0.13, the conventional value (arXiv:cond-mat/9604124), which we take at the phonons' root mean square energy", "program": "dft", "known_error": "In our tests on 39 superconductors it gave 0.3 to 5.5 times the measured transition temperature, and typically 1.3 times, on 20 its λ was typically 1.5 times the value inferred from experiment, and a few metals that hardly superconduct, or don't, got transitions of up to 12 K."}, "notes": ["The mesh of phonons stands for a supercell 12 Å wide. The electrons' smearing of 0.4 eV, with which the phonons were calculated, can hide a weak charge-density wave. For the sums over the Fermi surface, the phonons and their coupling were interpolated onto a much denser mesh.", "Spin–orbit coupling is left out, which may matter with Pt.", "A transition temperature of zero means that none was found down to 0.1 K."], "values": {"electron_phonon_coupling_lambda": 0.17, "lambda_by_the_element_that_moves": {"Ba": 0.05, "Pt": 0.05, "Si": 0.07}, "three_lowest_branches_share_of_lambda_percent": 14, "most_strongly_coupled_share_of_the_zone_that_gives_half_of_lambda_percent": 42, "superconducting_temperature_K": 0.0, "superconducting_temperature_at_other_mu_star_K": {"0.10": 0, "0.16": 0}, "superconducting_temperature_anisotropic_K": 0.0, "sommerfeld_coefficient_with_phonon_enhancement_mJ_per_K2_per_mol_of_formula_units": 1.7, "states_of_both_spins_at_fermi_level_per_eV_per_atom": 0.21, "plasma_energy_eV": 2.5, "root_mean_square_fermi_speed_1e6_m_per_s": 0.53, "coupling_weighted_logarithmic_mean_phonon_energy_meV": 16, "coupling_weighted_root_mean_square_phonon_energy_meV": 24, "lambda_times_mean_square_phonon_energy_meV2": 94, "phonon_energy_below_which_half_of_lambda_lies_meV": 14, "highest_phonon_energy_meV": 45}, "structure": {"cell": {"a": 6.677}, "sites": [["Ba", "4a", 0.3634, 0.3634, 0.3634], ["Pt", "4a", 0.0944, 0.0944, 0.0944], ["Si", "4a", 0.6528, 0.6528, 0.6528]], "relaxed_in": "r²SCAN", "starting_structure": "a calculated one from the Materials Project"}, "ground_state": {"method": "r²SCAN", "program": "dft", "energy_above_hull_meV_per_atom": 0, "magnetic_order": "none"}, "notes_on_the_results": {"notes": ["With an eighth of the points on the mesh for the Fermi surface, λ comes out 2% higher. The full mesh's density of states is within 3% of the converged one. The phonons' own mesh wasn't refined. At q = (0.5, 0, 0) and q = (0.5, 0.5, 0.5) in the reciprocal axes of the cell that is given, where a distortion would double the primitive cell, the phonons are merely interpolated, so an instability there could be missed."]}, "run_times": {"this_property": ["r²SCAN single point, 2 runs (12 atoms): 9 s (32 k-points) and 25 s (432 k-points) on 4 vCPUs (AMD EPYC).", "r²SCAN relaxation (12 atoms, 128 k-points, 2 steps): 10 s on 16 vCPUs (AMD EPYC).", "r²SCAN DFPT electron–phonon coupling with its ground state, Boltzmann resistivity and Eliashberg equations (12 atoms, 108 k-points, 4-point q-mesh, 2,048-point fine k- and q-mesh): 12 min on 60 vCPUs (AMD EPYC).", "Together these used 12 vCPU-hours."]}}